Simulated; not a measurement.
{"material": "amorphous P₂Zn₂O₇ on 4H-SiC", "family": "amorphous insulators on GaN and silicon carbide", "design": {"channel": "4H-SiC", "host": "P", "guest": "Zn", "share": 0.5, "nitrogen": 0}, "what": "band alignment of amorphous P₂Zn₂O₇ on 4H-SiC(0001)", "method": "The line-up is the mean of 10 stacks in r²SCAN, and the insulator's edges are the median of 6 vibrating cells in dielectric-dependent PBE0. All were quenched with the learned potential PET-MAD. The channel's edges are HSE06's, with spin–orbit coupling. The code is our DFT code, but for the channel's lattice and spin–orbit shift and the permittivity, which are VASP's. The interfaces are abrupt, with no interlayer. A stack has a gap if r²SCAN gives it over 0.3 eV at its one k-point. The others are averaged in, and the barriers are unsound if they are the majority. The optical permittivity is from r²SCAN in VASP.", "check_against_measurements": {"summary": "Barriers for holes were compared with 18 photoemission values from three groups, mostly of simple oxides on GaN. A change of insulator within one group's values was 0.63 eV off, against 1.03 eV for predicting no change, but among the metal oxides alone it was hardly better than predicting no change. Barriers for electrons failed the same check (1.6 eV off, no better than no change), and oxynitrides, the interface's own dipole and the other properties are unchecked.", "properties": {"barrier for holes": {"bar": "missed, with an error in a change of 0.63 eV, where 0.5 was allowed and predicting no change gives 1.03", "least_change_taken_as_resolved": "0.65 eV"}}, "failed": {"barrier for electrons": "an error in a change of 1.63 eV, against a bar of 0.50 and 1.60 for predicting no change"}}, "known_limit": "Against 12 measured cases on GaN and SiC, ten of this method's conduction edges were within about 0.8 eV, as often high as low. MgO's was about 3 eV too low, and that of an oxide of Al and Ti 1.5 eV too high. So a change in the barrier for electrons between insulators was no better than predicting none.", "caveats": ["By our own rule, a cell is partly crystallised if its cations' strongest Bragg peak is over half a perfect crystal's. Glassy ones have 0.15 to 0.4 of it, and some lie between.", "The hybrid's gaps of these glasses can miss those of real films by about 2 eV either way. Silica's is 9.9 eV against a measured 8.9 (Afanas'ev and Stesmans, 2000), and MgO's barriers on GaN are 2.3 eV for holes and 0.1 for electrons, against a measured 1.2 and 2.8 (Supardan and colleagues, 2019)."], "percent_of_stacks_with_a_gap": 90.0, "channel_gap_ev": 3.137, "values": {"electron_barrier_ev": 1.864, "hole_barrier_ev": 2.562, "insulator_gap_ev": 7.562, "density_g_cm3": 3.118, "optical_permittivity": 2.405}, "standard_errors_of_sampling": {"electron_barrier_ev": 0.183, "hole_barrier_ev": 0.185, "insulator_gap_ev": 0.101, "density_g_cm3": 0.061, "optical_permittivity": 0.036}, "partly_crystallised_but_counted_with_the_rest": {"stacks": "0 of 10", "cells_of_the_glass": "0 of 6"}, "definitions": "The barrier for holes is the channel's valence edge less the insulator's, and that for electrons is the insulator's conduction edge less the channel's. By our own rule, the glass's valence edge passes over one filled level for every 20 anions, which in oxides usually puts it 0.2 to 0.7 eV under the highest, and with nitrogen can put it further. Its conduction edge passes over up to as many empty levels that are spread over fewer than ten atoms.", "run_times": ["r²SCAN and HSE06 on the channel's crystal in our DFT code (8 atoms): 8 s on 16 vCPUs (Intel Xeon).", "melt, quench and vibrations of the glass with PET-MAD, 6 runs (121 atoms): 2,062 to 3,114 s each on 4 vCPUs (AMD EPYC).", "r²SCAN relaxation of the glass in our DFT code, 6 runs (121 atoms): 176 to 872 s each on 16 vCPUs (AMD EPYC, Intel Xeon).", "levels of the glass in our DFT code, once with HSE06 and twice with dielectric-dependent PBE0, 6 runs (121 atoms): 403 to 931 s each on 16 vCPUs (AMD EPYC, Intel Xeon).", "melt and quench of the insulator on the channel with PET-MAD, 10 runs (290 atoms): 1,083 to 2,043 s each on 16 vCPUs (AMD EPYC, Intel Xeon).", "r²SCAN relaxation of the stack in our DFT code, 10 runs (386 atoms): 323 to 937 s each on 16 vCPUs (Intel Xeon)."]}